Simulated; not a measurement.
{"fragment": "SiH2F2", "formula": "SiH2F2", "face": "Pt(111)", "about": "Part of a network of reactions for the thermal atomic layer deposition of Pt on itself. The slab was cut from the crystal at rev-vdW-DF2's lattice (a = 3.954 Å), and is 6.8 Å thick, with its lowest 50% of atoms held. In rev-vdW-DF2's tests of this slab with Cl, CO and an adatom, a finer k-mesh than the energies' moved an energy of adsorption by up to 0.02 eV (1.5%), a wider cell (where the site was the same) by 0.03 eV (1.7%), and more held layers by 0.04 eV (2.7%), where the percentages are of those energies' mean size.", "method": "Plane-wave PAW DFT. rev-vdW-DF2 made the structures and vibrations, from starts that learned potentials proposed, and r²SCAN+rVV10, optB88-vdW and RPBE are single points on those structures. optB88-vdW is close kin to rev-vdW-DF2, so their agreement shows little, and RPBE has no dispersion, so it binds large fragments too weakly. A star marks what is adsorbed. Each fragment is alone in its cell on a clean face, where a film that grows is crowded and rough. Energies are electronic, with no zero-point energy unless they say so. The slab is Pt76, with its lowest 38 atoms held, in a cell of 1.29 nm² by 25 Å, with a dipole correction. Its k-mesh is 2×2 shifted for structures and 3×3 shifted for energies, which are extrapolated from a Gaussian smearing of 0.2 eV. Each energy had a search for lower electronic states. rev-vdW-DF2's also tested for a magnet, and the other methods have spin only where it found one. Free molecules and solids were relaxed in rev-vdW-DF2 too, in cells and meshes of their own, and each method has one cutoff for them and the slab. Atoms count as bonded within 1.22 times the sum of their covalent radii plus 0.1 Å, and hollows of different stacking aren't told apart. Wavenumbers are with the slab held still, so by the reduced mass the stretch of a bond to one of its atoms is too low, by up to about half where that atom is much the lighter.", "search": "The learned potential PET-MAD relaxed 112 starts, which were made by bringing the free molecule down onto the face, so a form that lies behind a barrier isn't among them. It then tried 64 changes to the lowest. Another learned potential relaxed 144 more starts. DFT relaxed 5 of the proposed structures.", "known_errors": ["Against 9 binding energies of H, O and small molecules on Ru, Rh and Ir, derived from measurements, the mean absolute error was 0.33 eV (29% of the mean size) in rev-vdW-DF2, 0.49 (43%) in r²SCAN+rVV10, 0.33 (29%) in optB88-vdW and 0.29 (25%) in RPBE. In rev-vdW-DF2, all of them were too strong. RPBE's error is mostly that of NH₃ and two alkanes, which it binds too weakly or not at all. In rev-vdW-DF2, 7 differences between them of over 0.2 eV (0.61 on average) were 25% off, and 100% had the right sign. So rev-vdW-DF2 missed our pass mark (0.2 eV and 25%, with differences under 50% off and 85% right in sign). Trends between faces are barely tested. No measured case had a halogen, a precursor or a large ligand, or was on Mo or a compound.", "A random 75 early fragments were searched again, about three times as hard and from another seed. In rev-vdW-DF2 that found a state over 0.1 eV lower (3% of a mean formation energy) in 6 of them, by at most 0.8 eV. The larger ones among them had had about 50 to 65 starts on PET-MAD, where later ones have 112."], "first_starts_that_became_something_else_on_PET-MAD": {"SiHF2* + H*": 60, "SiF2* + 2 H*": 42}, "outcome": "No minimum was found in which it stays whole. In rev-vdW-DF2 the lowest of its starts relaxed to SiHF2* + H*.", "run_times": ["a search for a fragment's poses with the learned potential PET-MAD (81 atoms): 1,021 s on 16 vCPUs (Intel Xeon).", "relaxations with a learned potential, and not DFT (81 atoms): 28 s on one shared H100.", "rev-vdW-DF2 relaxation of a slab, 6 runs (76 to 81 atoms): 85 to 1,563 s each on 16 vCPUs (AMD EPYC, Intel Xeon).", "rev-vdW-DF2 single point on a slab, with a search for lower electronic states, 2 runs (76 atoms): 26 to 482 s each on 16 vCPUs (AMD EPYC).", "r²SCAN+rVV10 single point on a slab, with a search for lower electronic states (76 atoms): 201 s on 16 vCPUs (AMD EPYC).", "optB88-vdW single point on a slab, with a search for lower electronic states (76 atoms): 106 s on 16 vCPUs (AMD EPYC).", "RPBE single point on a slab, with a search for lower electronic states (76 atoms): 88 s on 16 vCPUs (Intel Xeon)."]}